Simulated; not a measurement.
{"formula": "Na3U4O12", "space_group": "R-3", "property": "band gap", "method": {"name": "HSE06, without phonons or spin–orbit coupling", "program": "dft", "known_error": "We have no test on such magnets, and in our tests on four magnetic dioxides of actinides HSE06 missed the measured gap by 0.3 eV on average."}, "notes": ["Whether the gap is direct is judged in the zone of the magnetic cell, which is twice as large as the crystal's primitive cell and folds its bands.", "Spin–orbit coupling, which is left out, splits a partly filled f shell, and may change this gap markedly.", "The remaining notes are on the crystal's structure and ground state.", "The ground state's moments on uranium are the spins alone, without the orbital moments that spin–orbit coupling brings. The real moments on uranium, and their order, may be quite different, or they may vanish.", "r²SCAN+U can choose the wrong magnetic order, or give one to a crystal that really has none.", "With a U, an order of the f orbitals can distort a crystal far more than it really does."], "caution": "The crystal's structure or ground state is in some doubt; see the notes after the results.", "structure": {"cell": {"a": 11.681, "c": 7.191}, "sites": [["Na", "9d", 0.5, 0, 0.5], ["U", "3a", 0, 0, 0], ["U", "9e", 0.5, 0, 0], ["O", "18f", 0.0306, 0.2682, 0.5598], ["O", "18f", 0.0354, 0.1629, 0.1604]], "relaxed_in": "r²SCAN+U (U = 1 eV on uranium)", "starting_structure": "a calculated one from the Alexandria database"}, "values": {"band_gap_eV": 2.91, "gap_type": "direct", "least_direct_gap_eV": 2.91, "band_gap_with_spin_orbit_eV": null, "sizes_of_the_largest_moments_within_atomic_spheres_μB": {"U": 0.89}}, "ground_state": {"method": "r²SCAN+U", "program": "dft", "energy_above_hull_meV_per_atom": 11, "band_gap_eV": 1.47, "band_gap_with_spin_orbit_eV": 1.18, "magnetic_order": "antiferromagnetic"}, "notes_on_the_results": {"notes": ["HSE06 with spin–orbit coupling isn't set up here for magnets. The change that the coupling makes in r²SCAN+U would leave a gap of 2.63 eV, but what it does to this partly filled shell there needn't hold in HSE06.", "The remaining notes are on the crystal's structure and ground state.", "The crystal's relaxation began in space group Im-3 with 19 atoms in the primitive cell, and didn't keep that symmetry.", "The ground state's band edges weren't searched for again with spin–orbit coupling, so its gap with that may be too wide."]}, "run_times": {"this_property": ["HSE06 single point with band energies, 2 runs (38 atoms, 16 k-points, bands at 4 k-points, spin-polarised): 9.0 to 10 min each on 32 vCPUs.", "PBEsol+U single point, 2 runs (38 atoms, 4 k-points, spin-polarised): 26 to 96 s each on 4 vCPUs.", "PBEsol+U search for the lowest filling of the orbitals (38 atoms, 4 k-points, spin-polarised, light settings): 1.9 min on 4 vCPUs (AMD EPYC).", "Together these used 11 vCPU-hours."]}}